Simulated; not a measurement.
{"series": "Scattering at ScAl(110), under a thin layer or a sheet", "what_changes": "the layer", "about": "These values are gathered from the members' own records, and the series may have further members that aren't given here. A pair of members is compared in the methods that have both. The methods disagree on it if two put it in opposite orders, each by more than any stated margin, and it's otherwise too close to tell if one is within that margin. Signs are counted likewise. A percentage is null where the mean size is within the margin. Agreement between methods doesn't show that they're right.", "quantities": [{"quantity": "drift_lost", "methods_and_checks": ["Plane-wave PAW DFT in the DFT code gave the probabilities with which the face reflects each Bloch state at the Fermi level of a half-infinite crystal into each other one. Boltzmann's equation then gave what that costs a current along the face, with the crystal's own band velocities and one mean free path for all states. Nothing is fitted. Structures were relaxed in r²SCAN (with rVV10 under a sheet), in cells about 1 nm wide, but for steps and ordered layers. A learned potential first relaxed any defects and roughness, and annealed or melted any cover that was laid at random, which may have ordered. All methods share those structures. Faces and their endings were chosen by their geometry, and not by their energies. drift_lost is 0 for a face that keeps every electron's velocity along it, and 1 for a diffuse one, and it passes 1 where electrons are turned back. One minus it is the specularity that gives a thick film the same resistivity under Fuchs' boundary condition on this crystal's own Fermi surface. That isn't the one that the free-electron formula would fit, nor the share that keeps its wavevector. The added resistivity times the thickness is for one such face on a film that is much thicker than the mean free path, and doesn't depend on that path. Both are means over the current's directions in the face, unless one is named. A point defect's cross-section is the rise in drift_lost over the flat bare face's, times the area for each defect. The atoms are frozen. Left out are roughness on scales beyond the cell, any conduction by surface states or by a covering layer itself, collisions while an electron lingers at the face, and a thin film's own quantised bands. This method missed its lab check. The main method differed from 14 measured rises in resistivity of thin single-crystal films, of 6 elemental metals, by a factor of 1.8 on average (all too low), with a guessed roughness or cover and the other face diffuse. In the one magnet it was over fourfold too low. It differed from 12 measured effects of covering or roughening a face by a factor of 2.0 on average, and on differences between one metal's covers did hardly better than predicting none. Nearly all of those measurements are from one laboratory. No compound has a firm check. Earlier calculations of scattering at faces missed too. For adsorbates in eight small cells, a cutoff of 570 eV, a thicker slab and a denser self-consistent mesh each moved drift_lost by at most 1.5%, four times the summed k-points by at most 3% (but one bare face's by 7%), and a deeper and finer relaxation by at most 6%. Cells 1.5 times as wide moved it by at most 3% for four rough faces and by +13% for an oxidised one, and raised four lone adsorbates' cross-sections by 0 to 23%. A smearing of 0.2 eV can itself change a face's reflections. Quantum wave packets, in tight-binding models fitted to DFT, were run on wide unrelaxed films 4 to 10 nm thick, with a lifetime of 15 fs. Their rise over the bulk's resistivity was the following multiple of this model's for the same finite film: 1.07 to 1.4 for rough Cu(111) and Cu(100), 1.4 to 1.6 for rough Rh(111), 1.6 to 2.4 for rough Mo(100), 0.8 to 0.9 for flat Cu(111), 1.2 to 1.3 for flat Rh(111), and 1.6 to 1.9 for flat Mo(100). On flat Cu(100) they gave a rise of 2 to 4%, where this model gives under 0.5%."], "members": [{"member": "flat and bare", "note": "In this cell the flat bare face is reconstructed, with its outermost atoms 0.30 Å rms off the crystal's period. It may differ in another cell or when warm.", "r²SCAN": 0.042, "PBEsol": 0.045, "LAK": 0.039}, {"member": "a thin quenched layer of Al2O3", "note": "In this cell the flat bare face is reconstructed, with its outermost atoms 0.30 Å rms off the crystal's period. It may differ in another cell or when warm. Its two samples' drift_lost differs by 0.05.", "r²SCAN": 0.424, "PBEsol": 0.447, "LAK": 0.405}, {"member": "a thin quenched layer of SiO2", "note": "In this cell the flat bare face is reconstructed, with its outermost atoms 0.30 Å rms off the crystal's period. It may differ in another cell or when warm. Its two samples' drift_lost differs by 0.06.", "r²SCAN": 0.423, "PBEsol": 0.45, "LAK": 0.412}, {"member": "a thin quenched layer of TiN", "note": "In this cell the flat bare face is reconstructed, with its outermost atoms 0.30 Å rms off the crystal's period. It may differ in another cell or when warm. So thin a layer of TiN can crystallise as it cools, and its scattering then hangs on how its count of atoms fits the cell. Here one sample formed planes, of 2+1+1+25+27 atoms. Sample 2 of the layer is at least partly crystalline: in its most ordered slice of 16 heavy atoms, the strongest Bragg peak off the normal is 0.94 of the way from that of random places to a lattice's.", "r²SCAN": 0.489, "PBEsol": 0.515, "LAK": 0.463}], "agreement": {"margin": 0.02, "all methods": {"on_each_member's_sign": {"agree": 4, "disagree": 0}, "on_each_pair's_order": {"agree": 5, "disagree": 0, "too_close_to_tell": 1}}, "PBEsol against r²SCAN": {"on_each_member's_sign": {"agree": 4, "disagree": 0}, "on_each_pair's_order": {"agree": 5, "disagree": 0, "too_close_to_tell": 1}, "mean_difference": 0.0198, "mean_absolute_difference_as_percent_of_the_mean_size": 5.7, "mean_absolute_difference_in_changes_between_members_as_percent_of_their_mean_size": 5.6}, "LAK against r²SCAN": {"on_each_member's_sign": {"agree": 4, "disagree": 0}, "on_each_pair's_order": {"agree": 5, "disagree": 0, "too_close_to_tell": 1}, "mean_difference": -0.0147, "mean_absolute_difference_as_percent_of_the_mean_size": 4.3, "mean_absolute_difference_in_changes_between_members_as_percent_of_their_mean_size": 5.7}}}]}